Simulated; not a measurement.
{"formula": "BaIn6Bi4", "space_group": "P-6m2", "property": "relaxed structure and formation energy", "method": {"name": "r²SCAN+rVV10", "program": "dft"}, "notes": ["A learned potential took the relaxation's first steps, and DFT finished it. No distortion of lower symmetry was looked for, except any that an order of spins or orbitals brings, so the crystal may be unstable against one.", "The hull is built from a list of measured and predicted phases of these elements, in the same method. Most of those were relaxed by a learned potential and then loosely by DFT, which in a few left the potential's cell as it was.", "Without spin–orbit coupling, which lowers free atoms of Tl, Pb, Bi and Po, the cohesive energy is too high.", "The states at the Fermi level are averaged over about 0.1 eV.", "A label such as In1 counts that element's sites, in the structure's order.", "The formation energy is relative to bcc Ba, fcc In and rhombohedral Bi.", "Our list of phases has no other structure of this formula, so none was compared."], "caution": "Some of these results are doubtful; see the notes after them.", "values": {"formation_energy_eV_per_atom": -0.154, "energy_above_hull_meV_per_atom": 107, "cohesive_energy_eV_per_atom": 2.73, "band_gap_eV": 0.0, "states_at_fermi_level_per_eV_per_atom": 0.33, "unenhanced_sommerfeld_coefficient_mJ_per_K2_per_mol_of_atoms": 0.77, "density_g_per_cm3": 7.78, "volume_Å3_per_atom": 32.25, "magnetic_order": "none", "formation_energy_with_spin_orbit_eV_per_atom": -0.151, "band_gap_with_spin_orbit_eV": 0.0, "states_at_fermi_level_with_spin_orbit_per_eV_per_atom": 0.35, "dimensions_of_bonding": 3, "is_polar": false, "nearest_neighbours_Å": {"In–Bi": 3.08, "Ba–Bi": 3.79}, "neighbours": {"Ba": "6 Bi at 3.79 Å and 6 In at 4.01 Å", "In1": "5 Bi (4 at 3.27 and 1 at 3.37 Å) and 2 In at 3.41 Å", "In2": "4 Bi (2 at 3.08 and 2 at 3.20 Å), 6 In (2 at 3.68 and 4 at 3.80 Å) and 2 Ba at 4.01 Å", "Bi1": "9 In (6 at 3.20 and 3 at 3.37 Å) [tricapped trigonal prism]", "Bi2": "6 In (2 at 3.08 and 4 at 3.27 Å) and 2 Ba at 3.79 Å"}, "lowest_mixture_of_other_formulas": [{"formula": "InBi", "space_group": "F-43m", "share_of_atoms": 0.545, "formation_energy_eV_per_atom": -0.04, "structure_is_from": "the Materials Project"}, {"formula": "BaIn4", "space_group": "I4/mmm", "share_of_atoms": 0.227, "formation_energy_eV_per_atom": -0.516, "structure_is_from": "the Materials Project"}, {"formula": "BaIn2Bi2", "space_group": "P2_1/m", "share_of_atoms": 0.227, "formation_energy_eV_per_atom": -0.538, "structure_is_by_analogy": true}], "energy_above_that_mixture_meV_per_atom": 107}, "structure": {"cell": {"a": 9.245, "c": 4.793}, "sites": [["Ba", "1a", 0, 0, 0], ["In", "3j", 0.5437, 0.4563, 0], ["In", "3k", 0.2006, 0.7994, 0.5], ["Bi", "1c", "1/3", "2/3", 0], ["Bi", "3k", 0.817, 0.183, 0.5]], "relaxed_in": "r²SCAN+rVV10", "before_relaxation": {"source": "a calculated one from the Alexandria database", "space_group": "P-6m2", "cell": {"a": 9.272, "c": 4.969}, "sites": [["Ba", "1a", 0, 0, 0], ["In", "3j", 0.5401, 0.4599, 0], ["In", "3k", 0.2009, 0.7991, 0.5], ["Bi", "1c", "1/3", "2/3", 0], ["Bi", "3k", 0.8121, 0.1879, 0.5]]}}, "notes_on_the_results": {"notes": ["The values with spin–orbit coupling rest on a further run, with no atom moved. All the others leave it out. The coupling's change in the states at the Fermi level is only rough, above all near a band's edge, since its tetrahedra aren't corrected for the bands' curvature.", "In a separate calculation of its elastic constants at 0 K, a strain lowered the structure's energy, so it came out mechanically unstable. These values are for it undistorted.", "The InBi in the mixture lies 13 meV per atom below a measured form, which is in space group P4/nmm (COD 9008957).", "No lower state came from starting with parallel or opposed spins."], "on_the_method": {"known_error": "On compounds with a large volume per atom in our tests, it missed measured formation enthalpies by 0.06 eV per atom and volumes by 1.7% on average. Its competing phases and elements may have used any of our builds. Put on one zero, their energies agreed within 0.13 meV per atom in nine of ten, but about one magnetic run in fifty ended in another state."}}, "run_times": {"relaxation_and_ground_state": ["The learned potential PET-MAD, first guess at the structure, which DFT may not use (11 atoms): 16 s on 4 vCPUs (AMD EPYC).", "r²SCAN+rVV10 single point, 5 runs (11 atoms): from 15 s (128 k-points, light settings) to 29 s (128 k-points, spin-polarised, light settings) on 4 vCPUs, summing to 1.9 min.", "r²SCAN+rVV10 single point, 5 runs (spin-polarised, light settings): from 9 s (22 atoms, 4×4×4 k-mesh) to 23 s (22 atoms, 64 k-points) on 16 vCPUs (AMD EPYC), summing to 81 s.", "r²SCAN+rVV10 relaxation (11 atoms, 128 k-points, 4 steps): 9 s on 16 vCPUs (AMD EPYC).", "r²SCAN+rVV10 single point with band energies (11 atoms, 200 k-points, bands at 84 k-points): 21 s on 16 vCPUs (Intel Xeon).", "r²SCAN+rVV10 single point with density of states (11 atoms, 96 k-points, 768-point k-mesh for the density of states): 16 s on 16 vCPUs (AMD EPYC).", "r²SCAN+rVV10+SOC single point with density of states (11 atoms, 96 k-points, 768-point k-mesh for the density of states): 43 s on 16 vCPUs (AMD EPYC).", "Together these used 54 vCPU-minutes."]}}